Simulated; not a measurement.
{"formula": "MgPd6As2", "space_group": "C2/m", "property": "Bader charges", "method": {"name": "r²SCAN, with Bader's analysis of the density", "program": "our DFT code", "known_error": "In our tests on over 100 crystals, our DFT code's and VASP's mean charges of an element differed by 0.01 e in the median, and by about 0.3 e at most, in perchlorates, where our DFT code's match a calculation with all the electrons."}, "notes": ["Sites are numbered by element in the order of the structure's list, and are given only where an element's atoms differ by 0.05 e or more.", "A Bader charge is not an oxidation state: in a salt it's usually smaller, and in an alloy it also counts how the atoms share the space.", "Our own script averages the atoms' charges, and gives any maximum of the density on a bond between two like atoms of a non-metal or metalloid to those atoms.", "Electrons between the atoms, as in an electride, count as an atom's unless the density has a maximum there."], "structure": {"cell": {"a": 8.687, "b": 4.463, "c": 8.005, "beta": 116.27}, "sites": [["Mg", "2a", 0, 0, 0], ["Pd", "4i", 0.0353, 0, 0.6891], ["Pd", "4i", 0.3159, 0, 0.4127], ["Pd", "4i", 0.357, 0, 0.0645], ["As", "4i", 0.3305, 0, 0.7295]], "relaxed_in": "r²SCAN", "starting_structure": "a calculated one from the Alexandria database"}, "values": {"mean_charges_e": {"Mg": 1.62, "Pd": -0.28, "As": 0.04}, "charges_of_unlike_sites_e": {"Pd1": -0.25, "Pd2": -0.13, "Pd3": -0.47}, "mean_basin_volumes_Å3": {"Mg": 5.4, "Pd": 17.1, "As": 15.6}}, "ground_state": {"method": "r²SCAN", "program": "our DFT code", "energy_above_hull_meV_per_atom": 57, "magnetic_order": "none"}, "run_times": {"this_property": ["Our DFT code, r²SCAN single point with Bader charges (9 atoms, 648 k-points): 14 s on 16 vCPUs (AMD EPYC)."]}}